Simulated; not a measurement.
{"formula": "La2Mg2Ru", "space_group": "C2/c", "property": "orbital make-up of the electronic states", "method": {"name": "r²SCAN, with Löwdin's projections of the states", "program": "our DFT code", "known_error": "In our tests on 61 crystals, our DFT code and VASP agreed within 0.05 eV on a centre and 1 point on a share nine times in ten, but another choice of orbitals often changes a share by 10 to 60% of itself, and typically moves a centre by 0.1 eV, or by 0.3 for an early metal's d and 0.7 for a metal's p."}, "notes": ["Our DFT code projects the states on free atoms' orbitals, made orthogonal by Löwdin's method, and our own script averages over energy, so counts and shares are approximate.", "A shell's centre is the mean energy of the middle 80% of its filled states, over all its element's atoms, and its marks are the means around their 10% and 90% points. Its count includes its share of the bonds, so a formally empty shell has one too.", "Energies are from the Fermi level, and states are counted down to −12 eV, or −17 for La 5d. A shell may have gaps between its marks, so its centre is a mean and needn't be a level. Weight in a distant band can pull a mark far out, and the centre too.", "Densities of states are of both spins, and are converged to about 5%, except beside narrow peaks and in dips. Those at the Fermi level are averaged over about 0.1 eV, so beside a steep edge they take in its tail.", "The rest of the states lies in shells that aren't named, such as most elements' outer s, or in no orbital, as between the atoms. Most metals' empty p shells aren't projected on, so their neighbours' counts and shares take in part of that weight.", "The d shell of La is wide enough to take in part of the neighbours' states, so its weight in the filled states and at the Fermi level can be too high.", "The f shell of La is empty in the free atom, so its count is mixed in from other states, and its weight in the filled states and at the Fermi level depends much on the projection."], "structure": {"cell": {"a": 12.389, "b": 6.742, "c": 6.836, "beta": 111.35}, "sites": [["La", "8f", 0.1454, 0.0932, 0.0988], ["Mg", "8f", 0.0988, 0.4065, 0.471], ["Ru", "4e", 0, 0.7614, 0.25]], "relaxed_in": "r²SCAN", "starting_structure": "a calculated one from the Alexandria database"}, "values": {"filled_shells": {"La 5d": {"electrons_per_atom": 2.5, "centre_eV": -1.63, "lower_mark_eV": -3.1, "upper_mark_eV": -0.2}, "La 4f": {"electrons_per_atom": 0.2, "centre_eV": -1.57, "lower_mark_eV": -2.6, "upper_mark_eV": -0.2}, "Ru 4d": {"electrons_per_atom": 7.6, "centre_eV": -2.09, "lower_mark_eV": -2.9, "upper_mark_eV": -1.1}}, "states_at_the_fermi_level_per_eV_per_atom": 0.89, "mean_states_per_eV_per_atom_in_ranges_from_the_fermi_level": {"−1.5 to 0 eV": 0.67, "−0.3 to 0 eV": 0.86, "0 to 0.3 eV": 0.82, "0 to 1.5 eV": 0.82}, "shares_at_the_fermi_level_percent": {"La 5d": 54, "Ru 4d": 14, "La 4f": 5, "the rest": 28}, "states_at_the_fermi_level_per_eV_per_atom_of_its_element": {"La 5d": 1.19, "La 4f": 0.11, "Ru 4d": 0.61}}, "ground_state": {"method": "r²SCAN", "program": "our DFT code", "energy_above_hull_meV_per_atom": 64, "magnetic_order": "none"}, "notes_on_the_results": {"notes": ["Within 1.5 eV of the Fermi level the density of states, per eV and atom and averaged over about 0.1 eV, is highest (1.04) at the lower end of that range. Within 1.5 eV of the Fermi level it is lowest (0.48) at −0.65 eV."]}, "run_times": {"this_property": ["Our DFT code, r²SCAN single point with density of states (10 atoms, 6×6×6 k-mesh, 1,584-point k-mesh for the density of states): 55 s on 16 vCPUs (AMD EPYC)."]}}